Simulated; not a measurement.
{"material": "amorphous P₀.₆Zr₀.₄O₂.₃ on monolayer WS₂", "family": "amorphous insulators on monolayer channels", "design": {"channel": "WS2", "host": "P", "guest": "Zr", "share": 0.4, "nitrogen": 0}, "what": "one cell of amorphous P₀.₆Zr₀.₄O₂.₃", "formula": "Zr12O69P18", "method": "Quenched from the melt with the learned potential PET-MAD, which also gave the vibrations, and relaxed with its cell in r²SCAN (our DFT code). The gap with vibrations is from one snapshot, so its difference from the gap at rest is noisy. A gap is at Γ. It passes over one filled level for every 20 anions, and up to as many empty ones that are spread over fewer than ten atoms. The optical permittivity is from r²SCAN in VASP.", "check_against_measurements": {"summary": "This method failed its check, against 20 barriers for holes by photoemission on MoS₂ and WS₂ of one or more layers. A change of insulator was 1.31 eV off (root mean square), where 0.5 was allowed and predicting no change gives 1.28. The values were 1.0 eV off, and the worst, one each of TiO₂ and ZnO, 2.5 eV. Three changes of channel on silica were 0.95 eV off, against 0.57. Six conduction edges by internal photoemission were from 0.4 eV too low to 1.4 eV too high. These figures are from before hydrogen was tethered to the anions in the melt. The channel's gap, which the barrier for electrons subtracts, is unchecked, as are the density, the permittivity and the bonds.", "properties": {}}, "caveats": ["By our own rule, a cell is partly crystallised if its cations' strongest Bragg peak is over half a perfect crystal's. Glassy ones have 0.15 to 0.4 of it, and some lie between.", "The hybrid's gaps of these glasses can miss those of real films by about 2 eV either way. Silica's is 9.9 eV against a measured 8.9 (Afanas'ev and Stesmans, 2000)."], "quench_ps": 13.8, "partly_crystallised": false, "density_g_cm3": 3.125, "optical_permittivity_zz": 2.848, "gap_ev": {"r2scan": 5.077, "hse06": 6.276, "dielectric_dependent_pbe0": 8.117, "dielectric_dependent_pbe0_with_vibrations": 7.781}, "cations": {"P": {"anions_around": 4.0, "median_bond_angstrom": 1.529}, "Zr": {"anions_around": 5.833, "median_bond_angstrom": 2.084}}, "largest_force_left_ev_angstrom": 0.331, "structure_from_learned_potential": {"lattice_angstrom": [[11.364, 0.0, 0.0], [0.0, 11.364, 0.0], [0.0, 0.0, 11.364]], "sites_fractional": [["O", 0.4706, 0.17, 0.5754], ["O", 0.8302, 0.229, 0.597], ["O", 0.857, 0.2509, 0.2636], ["P", 0.753, 0.992, 0.0821], ["P", 0.8315, 0.704, 0.6242], ["O", 0.8463, 0.6591, 0.7466], ["Zr", 0.7654, 0.6664, 0.9161], ["P", 0.3738, 0.8046, 0.8831], ["O", 0.4718, 0.4529, 0.4458], ["O", 0.3543, 0.9691, 0.0956], ["Zr", 0.6258, 0.928, 0.3432], ["O", 0.9727, 0.3341, 0.9512], ["O", 0.0249, 0.1345, 0.5667], ["P", 0.2525, 0.2929, 0.1941], ["O", 0.3151, 0.1726, 0.1552], ["O", 0.3316, 0.2005, 0.4129], ["O", 0.1489, 0.9573, 0.1863], ["O", 0.2386, 0.4145, 0.6514], ["O", 0.8729, 0.8102, 0.9255], ["O", 0.1619, 0.2866, 0.8169], ["P", 0.41, 0.6974, 0.3025], ["Zr", 0.8341, 0.4117, 0.5969], ["O", 0.3795, 0.7075, 0.9807], ["O", 0.7087, 0.9885, 0.9578], ["O", 0.2027, 0.9803, 0.4009], ["O", 0.1907, 0.4547, 0.4373], ["O", 0.441, 0.5447, 0.6683], ["O", 0.8846, 0.5316, 0.9223], ["P", 0.7387, 0.1951, 0.2335], ["O", 0.3127, 0.448, 0.8584], ["Zr", 0.0669, 0.1597, 0.9188], ["O", 0.3083, 0.7443, 0.2225], ["P", 0.6445, 0.3435, 0.8139], ["O", 0.8531, 0.442, 0.1312], ["P", 0.8884, 0.4073, 0.8792], ["Zr", 0.1624, 0.1476, 0.4472], ["Zr", 0.3431, 0.5206, 0.5272], ["O", 0.9335, 0.7649, 0.5648], ["O", 0.8819, 0.9391, 0.0961], ["P", 0.4587, 0.1642, 0.4331], ["O", 0.3809, 0.7391, 0.7674], ["O", 0.041, 0.6134, 0.4226], ["Zr", 0.2362, 0.833, 0.0886], ["Zr", 0.9899, 0.3229, 0.1575], ["P", 0.3708, 0.1507, 0.6702], ["Zr", 0.5577, 0.0448, 0.8646], ["O", 0.5023, 0.7962, 0.3172], ["O", 0.017, 0.1669, 0.0788], ["O", 0.8655, 0.6285, 0.2496], ["O", 0.5557, 0.4206, 0.8736], ["O", 0.6723, 0.9271, 0.1641], ["O", 0.543, 0.255, 0.3893], ["O", 0.4568, 0.1295, 0.9914], ["O", 0.7079, 0.0969, 0.3176], ["O", 0.7637, 0.3478, 0.8927], ["O", 0.2374, 0.1075, 0.961], ["Zr", 0.9109, 0.7374, 0.3813], ["P", 0.1002, 0.9644, 0.3103], ["O", 0.1614, 0.253, 0.2878], ["O", 0.2561, 0.8658, 0.9088], ["Zr", 0.4517, 0.5746, 0.8328], ["O", 0.4806, 0.041, 0.3893], ["O", 0.8538, 0.0053, 0.6192], ["O", 0.3577, 0.3668, 0.2288], ["O", 0.6684, 0.9844, 0.7358], ["O", 0.017, 0.9796, 0.9229], ["O", 0.6148, 0.2141, 0.8129], ["O", 0.6567, 0.9778, 0.519], ["O", 0.9207, 0.4077, 0.7469], ["O", 0.9761, 0.416, 0.4921], ["O", 0.4166, 0.0546, 0.7483], ["O", 0.3701, 0.267, 0.7457], ["O", 0.1763, 0.3458, 0.0985], ["O", 0.4634, 0.5873, 0.2469], ["O", 0.7344, 0.8075, 0.6325], ["O", 0.6115, 0.6554, 0.8549], ["O", 0.3547, 0.669, 0.4235], ["P", 0.9638, 0.8808, 0.993], ["P", 0.9155, 0.1338, 0.6417], ["O", 0.7624, 0.8252, 0.376], ["O", 0.689, 0.5002, 0.2712], ["O", 0.7946, 0.5978, 0.5455], ["O", 0.032, 0.8505, 0.3322], ["P", 0.7266, 0.9472, 0.6247], ["O", 0.6812, 0.3933, 0.6935], ["P", 0.783, 0.5436, 0.1848], ["P", 0.3398, 0.0925, 0.0454], ["O", 0.0278, 0.0742, 0.3357], ["P", 0.2625, 0.3606, 0.7709], ["O", 0.0332, 0.4442, 0.2832], ["O", 0.7653, 0.1258, 0.11], ["O", 0.253, 0.1283, 0.6152], ["O", 0.9416, 0.1456, 0.7715], ["P", 0.0639, 0.4833, 0.4073], ["O", 0.0553, 0.8008, 0.0491], ["O", 0.4785, 0.8901, 0.897], ["O", 0.726, 0.6145, 0.0836], ["Zr", 0.5273, 0.4142, 0.2885], ["O", 0.6445, 0.2826, 0.1991]]}, "structure_after_r2scan": {"lattice_angstrom": [[10.876, -0.016, -0.148], [-0.016, 10.979, -0.308], [-0.148, -0.308, 12.277]], "sites_fractional": [["O", 0.5197, 0.1632, 0.6012], ["O", 0.8357, 0.1864, 0.6064], ["O", 0.8437, 0.2881, 0.2722], ["P", 0.7282, 0.0006, 0.1008], ["P", 0.8107, 0.6711, 0.6106], ["O", 0.8546, 0.6812, 0.7283], ["Zr", 0.7688, 0.6597, 0.8797], ["P", 0.3594, 0.794, 0.9138], ["O", 0.5501, 0.5099, 0.4121], ["O", 0.3431, 0.005, 0.1117], ["Zr", 0.6256, 0.9501, 0.3564], ["O", 0.947, 0.3172, 0.9132], ["O", 0.0391, 0.0871, 0.575], ["P", 0.2961, 0.2964, 0.2346], ["O", 0.3736, 0.2313, 0.1386], ["O", 0.4191, 0.3129, 0.4845], ["O", 0.1224, 0.9638, 0.2007], ["O", 0.1776, 0.2974, 0.6034], ["O", 0.8492, 0.8208, 0.9292], ["O", 0.1537, 0.2587, 0.8046], ["P", 0.3987, 0.7249, 0.2934], ["Zr", 0.787, 0.3671, 0.5844], ["O", 0.3653, 0.7389, 0.026], ["O", 0.6855, 0.9975, 0.9835], ["O", 0.2052, 0.9895, 0.3984], ["O", 0.1753, 0.496, 0.4774], ["O", 0.4314, 0.5579, 0.6121], ["O", 0.9099, 0.5373, 0.8897], ["P", 0.7317, 0.2078, 0.2534], ["O", 0.272, 0.4443, 0.7529], ["Zr", 0.0535, 0.1665, 0.9209], ["O", 0.287, 0.7686, 0.2276], ["P", 0.6206, 0.3356, 0.8138], ["O", 0.9107, 0.469, 0.1165], ["P", 0.8772, 0.4081, 0.851], ["Zr", 0.1599, 0.1639, 0.4637], ["Zr", 0.3736, 0.5009, 0.4688], ["O", 0.9072, 0.6962, 0.5274], ["O", 0.8609, 0.9399, 0.1061], ["P", 0.5248, 0.2213, 0.4829], ["O", 0.3453, 0.6939, 0.8222], ["O", 0.9919, 0.5399, 0.3536], ["Zr", 0.2257, 0.856, 0.0952], ["Zr", 0.9999, 0.3318, 0.1937], ["P", 0.3954, 0.1245, 0.6523], ["Zr", 0.5579, 0.0258, 0.859], ["O", 0.4796, 0.8351, 0.3319], ["O", 0.0059, 0.2094, 0.0803], ["O", 0.8909, 0.6836, 0.1959], ["O", 0.5081, 0.3997, 0.8582], ["O", 0.6464, 0.9421, 0.1792], ["O", 0.6493, 0.2869, 0.4842], ["O", 0.4537, 0.1228, 0.9739], ["O", 0.7331, 0.1046, 0.3297], ["O", 0.7353, 0.3942, 0.884], ["O", 0.2259, 0.1455, 0.9919], ["Zr", 0.9051, 0.7263, 0.3602], ["P", 0.0932, 0.9753, 0.3208], ["O", 0.2654, 0.2074, 0.3183], ["O", 0.2467, 0.8777, 0.9231], ["Zr", 0.4422, 0.5487, 0.7679], ["O", 0.5106, 0.1154, 0.4007], ["O", 0.8595, 0.9607, 0.6223], ["O", 0.3806, 0.3999, 0.2805], ["O", 0.6715, 0.9527, 0.7351], ["O", 0.9967, 0.9951, 0.9531], ["O", 0.6242, 0.2, 0.8293], ["O", 0.65, 0.9723, 0.5286], ["O", 0.8846, 0.3909, 0.7292], ["O", 0.951, 0.4256, 0.5209], ["O", 0.4255, 0.0302, 0.733], ["O", 0.3587, 0.2428, 0.7202], ["O", 0.1868, 0.3564, 0.1802], ["O", 0.4753, 0.6334, 0.224], ["O", 0.7125, 0.7799, 0.6007], ["O", 0.6063, 0.628, 0.8179], ["O", 0.3504, 0.6606, 0.3918], ["P", 0.9423, 0.887, 0.0053], ["P", 0.9283, 0.0938, 0.6465], ["O", 0.7545, 0.8221, 0.3657], ["O", 0.7293, 0.5327, 0.2258], ["O", 0.7414, 0.5536, 0.581], ["O", 0.0223, 0.8593, 0.3502], ["P", 0.7198, 0.9222, 0.6229], ["O", 0.639, 0.3685, 0.6968], ["P", 0.8214, 0.5745, 0.1418], ["P", 0.3467, 0.1213, 0.0502], ["O", 0.0226, 0.0937, 0.347], ["P", 0.2294, 0.3162, 0.7194], ["O", 0.068, 0.3259, 0.3739], ["O", 0.7474, 0.1403, 0.1337], ["O", 0.3021, 0.0897, 0.5655], ["O", 0.9556, 0.1054, 0.7675], ["P", 0.0477, 0.452, 0.4355], ["O", 0.0419, 0.805, 0.0474], ["O", 0.4767, 0.8677, 0.8936], ["O", 0.7502, 0.6129, 0.0404], ["Zr", 0.5599, 0.4744, 0.2646], ["O", 0.6175, 0.2858, 0.2446]]}, "run_times": ["r²SCAN and HSE06 on the channel in our DFT code, 2 runs (3 to 12 atoms): 22 to 28 s each on 16 vCPUs (AMD EPYC, Intel Xeon).", "melt, quench and vibrations of the glass with PET-MAD, 6 runs (99 atoms): 1,820 to 2,513 s each on 4 vCPUs (AMD EPYC).", "r²SCAN relaxation of the glass in our DFT code, 6 runs (99 atoms): 142 to 941 s each on 16 vCPUs (AMD EPYC, Intel Xeon).", "levels of the glass in our DFT code, once with HSE06 and twice with dielectric-dependent PBE0, 6 runs (99 atoms): 174 to 318 s each on 16 vCPUs (AMD EPYC).", "melt and quench of the film with PET-MAD, 16 runs (134 atoms): 1,453 to 2,413 s each on 4 vCPUs (AMD EPYC, Intel Xeon).", "relaxation of the sheet on the film with PET-MAD and D3, 16 runs (170 atoms): 520 to 1,025 s each on 4 vCPUs (AMD EPYC).", "r²SCAN+rVV10 relaxation of the stack in our DFT code, 16 runs (170 atoms): 60 to 242 s each on 16 vCPUs (AMD EPYC, Intel Xeon)."]}